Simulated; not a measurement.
{"formula": "Mn3Pd5", "space_group": "Cmmm", "property": "Bader charges", "method": {"name": "r²SCAN, with Bader's analysis of the density", "program": "our DFT code", "known_error": "In our tests on over 100 crystals, our DFT code's and VASP's mean charges of an element differed by 0.01 e in the median, and by about 0.3 e at most, in perchlorates, where our DFT code's match a calculation with all the electrons."}, "notes": ["Sites are numbered by element in the order of the structure's list, and are given only where an element's atoms differ by 0.05 e or more.", "A Bader charge is not an oxidation state: in a salt it's usually smaller, and in an alloy it also counts how the atoms share the space.", "Our own script averages the atoms' charges, and gives any maximum of the density on a bond between two like atoms of a non-metal or metalloid to those atoms.", "Electrons between the atoms, as in an electride, count as an atom's unless the density has a maximum there.", "The remaining notes are on the crystal's structure and ground state.", "r²SCAN can give a metal moments that are too large, or that the real one lacks, and can choose the wrong order.", "r²SCAN's large moments on Mn made several metals' volumes over 5% too large in our tests."], "structure": {"cell": {"a": 7.435, "b": 7.968, "c": 4.006}, "sites": [["Mn", "2a", 0, 0, 0], ["Mn", "4j", 0, 0.2668, 0.5], ["Pd", "2b", 0.5, 0, 0], ["Pd", "4e", 0.25, 0.25, 0], ["Pd", "4h", 0.2322, 0, 0.5]], "relaxed_in": "r²SCAN", "starting_structure": "a calculated one from the Materials Project"}, "values": {"mean_charges_e": {"Mn": 0.87, "Pd": -0.52}, "charges_of_unlike_sites_e": {"Mn1": 0.84, "Mn2": 0.89, "Pd1": -0.38, "Pd2": -0.54, "Pd3": -0.58}, "mean_basin_volumes_Å3": {"Mn": 11.2, "Pd": 17.0}}, "ground_state": {"method": "r²SCAN", "program": "our DFT code", "energy_above_hull_meV_per_atom": 2, "magnetic_order": "ferrimagnetic"}, "run_times": {"this_property": ["Our DFT code, r²SCAN single point with Bader charges (8 atoms, 800 k-points, spin-polarised): 41 s on 16 vCPUs (Intel Xeon)."]}}